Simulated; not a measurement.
{"formula": "SrMgSbF", "space_group": "P4/nmm", "property": "surface energy and band edges", "of": {"face": "(1 0 1)", "termination": "Sb, with MgF at 0.76 Å beneath it as cut"}, "method": {"name": "r²SCAN on a slab, with HSE06 for the band edges that are marked so", "program": "our DFT code", "known_error": "In our tests on ten faces, ionisation energies were on average 0.4 eV off in HSE06 and 0.8 in r²SCAN, and up to 1.1 and 1.7 too low (MgO), and seven faces' affinities 0.3 and 0.4 eV off on average, and up to 0.9 and 1.2; the surface energy is untested."}, "notes": ["The band edges are the crystal's own, and leave out the face's states in the gap.", "The cut breaks 8.6 Sr–Sb (3.61 Å), 4.3 Mg–Sb (2.85 Å) and 4.3 Sr–F (2.54 Å) bonds per nm², besides 4.3 Mg–Mg (3.16 Å) contacts, for the two new faces together.", "The slab is bare and stoichiometric. A learned potential (PET-OMat) chose its cut and starting positions, from which r²SCAN relaxed it, with its middle held. A reconstruction may have been missed.", "The remaining notes are on the crystal's structure and ground state.", "The gap in r²SCAN is typically 20 to 30% too narrow, by our tests.", "With spin–orbit coupling a gap in r²SCAN is usually too narrow, so it needn't be nearer the real one than the gap without."], "values": {"surface_energy_J_per_m2": 0.66, "ionisation_energy_eV": 4.99, "electron_affinity_eV": 3.45, "ionisation_energy_hse06_eV": 5.12, "electron_affinity_hse06_eV": 3.44, "gap_at_face_eV": 1.04, "filled_surface_states_above_valence_top_eV": 0.5, "tensile_surface_stress_averaged_over_directions_N_per_m": 0.3, "outer_atoms_move_out_from_slab_middle_A": {"Sb": 0.15}}, "structure": {"origin_choice": 2, "cell": {"a": 4.467, "c": 9.442}, "sites": [["Sr", "2c", 0.25, 0.25, 0.3725], ["Mg", "2a", 0.75, 0.25, 0], ["Sb", "2c", 0.25, 0.25, 0.8121], ["F", "2b", 0.75, 0.25, 0.5]], "relaxed_in": "r²SCAN", "starting_structure": "a calculated one from the Alexandria database", "slab": {"atoms": 40, "thickness_A": 20.2, "surface_cell": {"a": 4.47, "b": 10.45, "gamma": 90.0}}}, "ground_state": {"method": "r²SCAN", "program": "our DFT code", "energy_above_hull_meV_per_atom": 24, "magnetic_order": "none"}, "repeats": [{"of": "a slab", "report": ["VASP repeated this slab, with its atoms where our DFT code left them. Its figures, with our DFT code's in brackets, are: surface energy 0.66 J/m² (0.66 J/m²); surface stress 0.3 N/m (0.3 N/m); ionisation energy 4.98 eV (4.99 eV); electron affinity 3.45 eV (3.45 eV).", "Its runs were for 2 slabs together."]}], "notes_on_the_results": {"notes": ["The values leave out spin–orbit coupling, which takes the crystal's gap from 1.54 to 1.37 eV, and can move both band edges.", "Another cut of this face gives 0.59 J/m²."]}, "run_times": {"this_property": ["The learned potential PET-OMat, first guess at the structure, which DFT may not use (8 atoms): 9 s on 4 vCPUs (Intel Xeon).", "The learned potential PET-OMat, screening and relaxations of candidate slabs, 3 runs (at most 128 atoms): from 25 s (1 face) to 2.9 min (12 faces) on 16 vCPUs, summing to 3.9 min.", "Our DFT code, r²SCAN relaxation in a fixed cell, 8 runs (8 k-points, cell with vacuum): from 15 s (24 atoms, 5 steps) to 39 s (40 atoms, 6 steps) on 16 vCPUs, summing to 3.6 min.", "Our DFT code, r²SCAN single point, 5 runs (cell with vacuum): from 17 s (40 atoms, 15 k-points) to 25 s (48 atoms, 10 k-points) on 16 vCPUs (AMD EPYC), summing to 1.7 min.", "Our DFT code, r²SCAN single point, 10 runs: from 7 s (8 atoms, 60 k-points) to 55 s (24 atoms, 10 k-points, cell with vacuum) on 4 vCPUs, summing to 4.9 min.", "Our DFT code, r²SCAN single point with band energies, 4 runs (bands at 21 k-points, cell with vacuum): from 37 s (40 atoms, 15 k-points) to 64 s (48 atoms, 10 k-points) on 16 vCPUs (AMD EPYC), summing to 3.2 min.", "Our DFT code, r²SCAN single point with band energies (8 atoms, 75 k-points, bands at 1 k-point): 7 s on 4 vCPUs (Intel Xeon).", "Our DFT code, HSE06 single point with band energies (8 atoms, 75 k-points, bands at 3 k-points): 16 s on 16 vCPUs (Intel Xeon).", "Our DFT code, HSE06 single point, 4 runs (cell with vacuum): from 27 s to 48 s (both of those: 24 atoms, 6 k-points) on 16 vCPUs, summing to 2.3 min.", "Together these used 4.3 vCPU-hours.", "These runs were for 4 cuts of its faces together."]}}